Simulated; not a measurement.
{"formula": "Zr5Si3", "space_group": "P6_3/mcm", "property": "sound speeds, the Debye temperature, and rough estimates of the thermal conductivity", "method": {"name": "Christoffel's equation for sound, starting from the crystal as relaxed in vdW-DF-cx", "program": "VASP 6.6.1", "run_in": "vdW-DF-cx", "by_quantity": ["Debye temperature, longitudinal speed of sound, transverse speed of sound: vdW-DF-cx, from the elastic constants"], "in_general": "The elastic constants, from strained cells in the ground state's own method, give the speeds and the Debye temperature. Cahill's model gives the conductivity of a glass, and Slack's formula a rough one for the crystal, with no scattering calculated and the anharmonicity guessed from Poisson's ratio. In our test on 51 measured crystals, with r²SCAN's elastic constants, Slack's was typically off by a factor of 2.6, either way. The ground state's own program gives the stresses. Our own scripts fit the elastic constants to them, and apply the published formulas."}, "values": {"longitudinal_sound_speed_of_a_polycrystal_in_km/s": 6.51, "shear_sound_speed_of_a_polycrystal_in_km/s": 3.82, "Debye_mean_of_the_sound_speeds_in_km/s": 4.23, "highest_sound_speed_in_any_direction_in_km/s": 6.75, "lowest_sound_speed_in_any_direction_in_km/s": 3.66, "acoustic_impedance_of_a_polycrystal_in_MRayl": 38.6, "Debye_temperature_from_the_elastic_constants_in_K": 473, "least_lattice_thermal_conductivity_at_300_K_by_Cahill's_model_in_W/(m_K)": 0.96, "lattice_thermal_conductivity_at_300_K_by_Slack's_formula_in_W/(m_K)": null}, "structure": {"cell": {"a": 7.953, "c": 5.522}, "sites": [["Zr", "4d", "1/3", "2/3", 0], ["Zr", "6g", 0.2526, 0, 0.25], ["Si", "6g", 0.6101, 0, 0.25]], "relaxed_in": "vdW-DF-cx", "starting_structure": "a measured one from the Crystallography Open Database"}, "notes_on_the_results": {"notes": ["Sound, from the elastic constants by VASP's vdW-DF-cx: in a polycrystal 6.51 km/s lengthwise and 3.82 in shear, from a bulk modulus of 136 GPa, a shear modulus of 86.6 GPa and a density of 5.93 g/cm³. Its acoustic impedance is 38.6 MRayl.", "The three waves' speeds in km/s are 6.75, 3.81 and 3.66 along a; 6.51, 3.66 and 3.66 along c. Over all directions they range from 3.66 to 6.75.", "Debye temperature: 473 K, from a mean speed of 4.23 km/s, which is over the single crystal's directions and weights the slowest waves most.", "Cahill's model gives 0.96 W/(m K) at 300 K for the conductivity that its lattice would have as a glass, which is roughly the least that it could have.", "In vdW-DF-cx it is a metal, whose electrons carry and scatter heat, so Slack's estimate is left out."]}, "run_times": {"this_calculation": ["The learned potential PET-OMat, finite-difference Hessian to precondition DFT's relaxation, 4 runs (16 atoms): 9 to 10 s each on 4 vCPUs (Intel Xeon), summing to 37 s.", "VASP, vdW-DF-cx relaxation in a fixed cell for the elastic constants, 4 runs (16 atoms, 704 k-points): from 6.8 min (3 steps) to 27 min (4 steps) on 32 vCPUs, summing to 64 min.", "Together these used 34 vCPU-hours."]}}